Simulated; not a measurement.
{"formula": "BaSrGeSe4", "space_group": "P2_1/m", "property": "effective masses", "method": {"name": "r²SCAN+rVV10 without spin–orbit coupling or phonons, as the bare bands' conductivity masses, averaged over each edge's carriers at 300 K", "program": "The DFT code and BoltzTraP2 26.3.1", "known_error": "In our tests against HSE06 with spin–orbit coupling, r²SCAN's mean masses were 8% off for the electrons of 12 semiconductors and 13% off for the holes of nine, which were mostly too light."}, "notes": ["A carrier's mass is the harmonic mean over directions.", "The distance to the next band is the least at one k-point, among the states within 0.1 eV of the edge.", "Coordinates of k are in the reciprocal axes of the conventional cell.", "The remaining notes are on the crystal's structure and ground state.", "The gap in r²SCAN+rVV10 is typically 20 to 30% too narrow, by our tests."], "values": {"electron_mass_mₑ": 0.87, "electron_masses_by_direction_mₑ": {"along b": 0.51, "at 7° from the normal to the ab plane": 0.83, "at 7° from a": 3.5}, "electron_density_of_states_mass_mₑ": 1.3, "effective_density_of_conduction_states_at_300_K_per_cm3": 3.6e+19, "conduction_bottom_at": "zone-boundary point k = (0.5, 0, 0)", "distance_to_the_next_conduction_band_eV": 0.2, "hole_mass_mₑ": 0.61, "hole_masses_by_direction_mₑ": {"along b": 0.23, "at 12° from the normal to the bc plane": 2.5, "at 12° from c": 4.9}, "hole_density_of_states_mass_mₑ": 1.2, "effective_density_of_valence_states_at_300_K_per_cm3": 3.3e+19, "valence_top_at": "Γ", "distance_to_the_next_valence_band_eV": 0.14}, "structure": {"cell": {"a": 7.034, "b": 7.031, "c": 8.797, "beta": 108.08}, "sites": [["Ba", "2e", 0.235, 0.25, 0.4325], ["Sr", "2e", 0.2676, 0.25, 0.9435], ["Ge", "2e", 0.7165, 0.25, 0.8067], ["Se", "2e", 0.903, 0.25, 0.0779], ["Se", "2e", 0.9062, 0.25, 0.6276], ["Se", "4f", 0.496, 0.5088, 0.7519]], "relaxed_in": "r²SCAN+rVV10", "starting_structure": "a calculated one from the Alexandria database"}, "ground_state": {"method": "r²SCAN+rVV10", "program": "dft", "energy_above_hull_meV_per_atom": 0, "magnetic_order": "none"}, "run_times": {"this_property": ["r²SCAN+rVV10 single point with band energies, 6 runs (14 atoms, 24 k-points): from 11 s (bands at 42 k-points) to 35 s (bands at 257 k-points) on 16 vCPUs (AMD EPYC), summing to 2.7 min.", "BoltzTraP2, band interpolation and Boltzmann transport (14 atoms, 5 bands, 713 irreducible k-points): 15 s on 4 vCPUs (Intel Xeon).", "Together these used 44 vCPU-minutes."]}}